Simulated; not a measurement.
{"formula": "Be2PN3", "space_group": "Cmc2_1", "property": "point defect", "of": {"defect": "interstitial Cu"}, "method": {"name": "HSE06 supercell at one k-point, with the atoms held where r²SCAN left them after a search in PBEsol, and corrected for its size", "program": "VASP 6.6.1, with our DFT code for the band gap and the permittivities, and pydefect 0.10.1 for the correction"}, "notes": ["Charges from +3 to −1 were calculated, in a supercell of 96 atoms whose images lie 9.7 Å apart. There, at one mean-value k-point, away from Γ, VASP relaxed 13 defect structures with PBEsol, and then, with r²SCAN, the best at each charge that the defect held. A relaxation stops, often at its first step in the second functional, once it is predicted to gain under 4 meV more in the first or 8 meV in the second, and that gain is counted. One that runs out of steps may have up to 50 meV left. The size correction (after Kumagai and Oba) uses a static permittivity of 8.3 to 9.4 by axis.", "VASP then ran HSE06 on five of the defect's structures and on the perfect cell, with the atoms held. Those are the states that were stable in r²SCAN or might become so, with any other spin that lay lowest in PBEsol but that neither of the two could hold, and the hybrid hasn't tested any other charge. The valence-band top is the perfect cell's highest level, moved by r²SCAN's step from its k-point to the true top, and the gap of 6.3 eV is HSE06's by our DFT code.", "Where Cu has a partly filled d or f shell, its levels are less sure, since its structures and spins come from semilocal functionals, and a hybrid too can misplace such a shell.", "Each charge's spin was chosen at a k-point that splits degenerate levels, and in PBEsol unless another came close there, so a higher one may be the true one. Only its likeliest places were calculated, so a lower one may have been missed. Only the nearest neighbours are listed, so longer bonds may be left out.", "The remaining notes are on the crystal's structure and ground state.", "The gap in r²SCAN is typically 20 to 30% too narrow, by our tests."], "caution": "Some of these results are doubtful; see the notes after them.", "structure": {"cell": {"a": 8.428, "b": 4.873, "c": 4.564}, "sites": [["Be", "8b", 0.1714, 0.1613, 0], ["P", "4a", 0, 0.3236, 0.484], ["N", "4a", 0, 0.3509, 0.8554], ["N", "8b", 0.16, 0.1733, 0.3794]], "relaxed_in": "r²SCAN", "starting_structure": "a calculated one, made by putting other elements into a structure from the Materials Project or the Crystallography Open Database and relaxing it with the learned potential PET-OMat"}, "values": {"host_band_gap_eV": 6.33, "stable_charges": null, "transition_levels": [{"charges": "+2/+1", "above_valence_band_eV": 0.88, "below_conduction_band_eV": 5.45}, {"charges": "+1/-1", "above_valence_band_eV": null, "below_conduction_band_eV": null}]}, "ground_state": {"method": "r²SCAN", "program": "our DFT code", "energy_above_hull_meV_per_atom": 0, "magnetic_order": "none"}, "notes_on_the_results": {"notes": ["As the Fermi level rises through the gap, the defect's charge seems to go from +2 to +1, then −1. (+2/+1) lies 0.88 eV above the valence-band top and 5.45 eV below the conduction-band bottom. (+1/−1) isn't settled: at a charge of 0, the study in r²SCAN, with self-interaction taken out, traps its electron, and the hybrid binds it less than that study does, and by under 0.6 eV if at all, on a structure from that study. Whatever that state's energy, the charges +1 and −1 cross 5.58 eV above the valence-band top and 0.75 eV below the conduction-band bottom, so the donor level is at least that deep. The charge of −1 may not be stable at all, since the state at a charge of 0 may lie lower.", "Counting from the valence-band top, the study from r²SCAN's energies, in the same gap, has (+3/+2) at 0.27 eV; (+2/+1) at 1.13 eV; (+1/0) at 5.19 eV; (0/−1) unsettled at 5.99 eV. That study's energy at a charge of 0 isn't plain r²SCAN's, whose self-interaction tends to spread a carrier. The trapped electron's energy is taken from its orbital, as calculated in the same structure without that carrier. Not all of that study's levels are settled.", "At a charge of +1, it has 3 N at 1.78 to 2.09 Å and 2 Be at 1.93 to 2.16 Å, and one Be atom has moved 1.0 Å away from it. At a charge of +2, with one unpaired electron and 58% of the atoms' spin on one Cu, it has 4 N at 1.78 to 2.12 Å and 1 Be at 2.00 Å, and one Be atom has moved 1.0 Å away from it. At a charge of −1, it has 3 N at 1.84 to 1.94 Å, 4 Be at 2.06 to 2.22 Å and 1 P at 2.09 Å, and one N atom has moved 0.7 Å off its site.", "With self-interaction taken out, the study in r²SCAN traps an electron 1.14 eV from the conduction-band bottom, at a charge of 0. Methods can differ by half an eV or more on such a carrier, even on one structure.", "These further numbers aren't settled. A state at a charge of 0 isn't counted, since a carrier is bound less than in r²SCAN with its self-interaction taken out. If it is counted, then by HSE06's own states, at +3, +2, +1, 0 and −1, the metastable (+1/0) lies 0.44 eV below the conduction-band bottom.", "HSE06 often makes so wide a gap too narrow, by a few tenths of an eV or, in the widest, by over 2 eV, so levels may lie further from one edge or both than is given, and one just inside the true gap may be missed."], "on_the_method": {"known_error": "This sort of defect wasn't checked systematically, but donors' levels deeper than 0.1 eV were 0.3 eV from measured ones on average, and anion vacancies' 0.5 eV."}}, "run_times": {"this_property": ["Our DFT code, r²SCAN single point (12 atoms, 90 k-points): 3 s on 4 vCPUs (AMD EPYC 9R45).", "Our DFT code, HSE06 single point with band energies (12 atoms, 64 k-points, bands at 4 k-points): 15 s on 16 vCPUs (AMD EPYC).", "Our DFT code, r²SCAN single point with band energies (12 atoms, 216 k-points, bands at 4 k-points): 4 s on 4 vCPUs (AMD EPYC 9R45).", "Our DFT code, r²SCAN DFPT Γ-point phonons, permittivity and Born charges with their ground state (12 atoms, 90 k-points, further k-points of its own for the field's response): 14 s on 16 vCPUs (AMD EPYC).", "pydefect, finite-size charge corrections, 24 runs: 2 to 3 s each on 4 vCPUs, summing to 49 s.", "Its runs, timed or not, include those on the perfect crystal, and the semilocal search for the defect's structures."]}}